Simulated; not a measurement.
{"formula": "KLi2I3", "space_group": "P-4m2", "property": "orbital make-up of the electronic states", "method": {"name": "r²SCAN+rVV10, with Löwdin's projections of the states", "program": "our DFT code", "known_error": "In our tests on 61 crystals, our DFT code and VASP agreed within 0.05 eV on a centre and 1 point on a share nine times in ten, but another choice of orbitals often changes a share by 10 to 60% of itself, and typically moves a centre by 0.1 eV, or by 0.3 for an early metal's d and 0.7 for a metal's p."}, "notes": ["Our DFT code projects the states on free atoms' orbitals, made orthogonal by Löwdin's method, and our own script averages over energy, so counts and shares are approximate.", "A shell's centre is the mean energy of the middle 80% of its filled states, over all its element's atoms, and its marks are the means around their 10% and 90% points. Its count includes its share of the bonds, so a formally empty shell has one too.", "Energies are from the valence-band top, and states are counted down to −17 eV. A shell may have gaps between its marks, so its centre is a mean and needn't be a level. Weight in a distant band can pull a mark far out, and the centre too.", "The shares of the highest filled and the lowest empty state are means over any states that are degenerate with them. Those within 0.3 eV can differ, since a flatter band nearby can outweigh that state.", "These states are calculated without spin–orbit coupling, which would split I 5p.", "The remaining notes are on the crystal's structure and ground state.", "The gap of a halide in r²SCAN+rVV10 is typically 25 to 35% too narrow, by our tests.", "With spin–orbit coupling a gap in r²SCAN+rVV10 is usually too narrow, so it needn't be nearer the real one than the gap without."], "caution": "Some of these results are doubtful; see the notes after them.", "values": {"filled_shells": {"K 3p": {"electrons_per_atom": 6.0, "centre_eV": -13.02, "lower_mark_eV": -13.1, "upper_mark_eV": -13.0}, "I 5p": {"electrons_per_atom": 5.7, "centre_eV": -1.18, "lower_mark_eV": -2.1, "upper_mark_eV": -0.4}}, "shares_within_0.3_eV_of_the_valence_band_top_percent": {"I 5p": 99, "the rest": 1}, "shares_within_0.3_eV_of_the_conduction_band_bottom_percent": {"I 5p": 2, "the rest": 98}, "shares_of_the_highest_filled_state_percent": {"I 5p": 99, "the rest": 1}, "shares_of_the_lowest_empty_state_percent": {"I 5p": 1, "the rest": 99}}, "structure": {"cell": {"a": 4.347, "c": 10.796}, "sites": [["K", "1a", 0, 0, 0], ["Li", "2g", 0, 0.5, 0.3473], ["I", "1d", 0, 0, 0.5], ["I", "2f", 0.5, 0.5, 0.1891]], "relaxed_in": "r²SCAN+rVV10", "starting_structure": "a calculated one, made by putting other elements into a structure from the Materials Project or the Crystallography Open Database and relaxing it with the learned potential PET-OMat"}, "ground_state": {"method": "r²SCAN+rVV10", "program": "our DFT code", "energy_above_hull_meV_per_atom": 20, "magnetic_order": "none"}, "notes_on_the_results": {"notes": ["The highest energy at which K 3p holds most of the states is −12.96 eV, and the next band begins 1.30 eV above that.", "The rest of the states lies in shells that aren't named, such as most elements' outer s, or in no orbital, as between the atoms. At the conduction-band bottom it is so large that the named shells are a poor description. Most metals' empty p shells aren't projected on, so their neighbours' counts and shares take in part of that weight."]}, "run_times": {"this_property": ["Our DFT code, r²SCAN+rVV10 single point with density of states (6 atoms, 108 k-points, 1,014-point k-mesh for the density of states): 13 s on 16 vCPUs (Intel Xeon)."]}}